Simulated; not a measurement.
{"property": "capture of carriers at a defect's level", "host": "rutile TiO₂", "formula": "TiO2", "space_group": "P4_2/mnm", "defect": "Hg on a site of Ti", "symbol": "Hg_Ti", "level": "(0/-1)", "method": "Every value is calculated by DFT, and not measured, in our plane-wave PAW DFT code. Each is under its method's name: the screened hybrid HSE06; DD-r²SCAN, which is r²SCAN with a share of 1/ε∞ = 0.143 of unscreened exact exchange; the middle-range hybrid HISS; or plain r²SCAN, whose gap is too narrow. The cell has 144 sites, on r²SCAN's lattice, with one mean-value k-point and smooth cutoffs centred on 510 eV (HSE06 and HISS) and 540 eV (DD-r²SCAN and r²SCAN). Each charge's start came from a search of many sites, shapes and spins in r²SCAN and HSE06. HSE06 relaxed those starts. To find two states that a downhill path joins, one charge's structure is then given the other charge and relaxed. Each method relaxed both states at those spins, and followed each along the line through the minima, with closed shells kept unpolarised. Lower electronic states were searched for at both minima's structures, and not at the other points. The points take a looser SCF tolerance than the default, which moved a test's energy by under 0.2 meV. Where the carrier leaves its orbital on the defect, the difference of the two curves is extended as a straight line. Levels have Kumagai and Oba's correction (Phys. Rev. B 89, 195205), and count from that method's own band edges. The ions beyond the cell are added, as a second vibration that a point charge displaces, to the relaxation energies, Huang–Rhys factors, light, barriers and cross-sections. Cross-sections follow Alkauskas, Yan and Van de Walle (Phys. Rev. B 90, 075202), on each method's anharmonic curves. All take HSE06's electron–phonon coupling with the bands within 26 meV of the edge, uncorrected for the cell's charge, and a point charge's Sommerfeld factor at HSE06's harmonic mean mass. That analysis is by our own code. There is no spin–orbit coupling, dispersion term, vibrational entropy or narrowing of the gap by vibrations.", "lab_check": {"result": "This kind missed most of the marks that were set before it was compared with measurements. Only its levels passed. The figures are HSE06's, mostly for Si, Ge and GaN, and no gate oxide or silicon nitride was checked.", "levels": "Passed in HSE06 and DD-r²SCAN, and missed in the other two. 55 of 57 were found, and missed by 0.13 eV on average (10% of the gap), and by up to 0.67. DD-r²SCAN's missed by 0.13, HISS's by 0.18 and r²SCAN's by 0.28. Differences within a host missed by 0.14 eV, which is 90% of their mean size, though those over 0.2 eV had the right sign in 93% of pairs. The only three in oxides (Ga₂O₃ and ZnO) were all about 0.4 eV too shallow (34 to 71% of their depth). HSE06's gaps of GaN and AlN are 8% too narrow, and the other hybrids' 5 to 16% too wide. Oxides' gaps may be further off.", "relaxation_energies": "Missed. 20 were too large by 0.17 eV on average (53% of the measured mean), as an offset and not a factor, and the other hybrids' were larger still. In GaN about 0.07 eV of that comes from how the measured ones are defined. Changes within a host were good to 28%, and those over 0.1 eV had the right sign in 96% of pairs. Ten phonon energies were 37% too low, largely as they leave out the ions beyond the cell.", "light": "Missed. All 16 energies were too low, by 0.45 eV on average (17%; DD-r²SCAN's missed by 12% and HISS's by 11%) and by up to 1.3 in ZnO, though changes over 0.2 eV within a host all had the right sign. Ten widths in GaN were within 11% on average, but their order was unreliable.", "cross_sections": "Missed badly. 30 of 44 got a value. The 16 that release under three times their relaxation energy were off by a median factor of 10, and by up to 10⁵. The other 14 were off by a median factor of about 6,000, and by up to 10¹⁰ or more, nearly all too low, as were all 7 at attractive centres.", "barriers": "Missed. The cross-sections' own had a value for only 11, which missed by 0.02 eV on average, or as much as their size. Of the 16 classical barriers on the curves, 8 were under 0.1 eV, and the rest were 0.12 to 2.3 eV. So a high barrier or a small cross-section here doesn't show that the real capture is slow."}, "known_error": "A random sample, of 69 levels of 25 defects, was repeated in HSE06 in a cell about twice as large, at one k-point. In gaps over 2 eV the levels moved by 0.3% of the gap on average, the relaxation energies by 1.5% of their mean and the barriers by 5% of theirs. In narrower gaps those were 1.3%, 7% and 27%, the last mostly in a few cases. Cross-sections typically moved under twofold, but at worst by over 10⁵ (in Ge). By the later, fuller set of those repeats, about one in nine distances between the minima, and one in seven Huang–Rhys factors, moved by 10% or more. Searching 26 crossings in all coordinates changed their barriers by about 20% of their mean, and lowered 5 by over 0.1 eV. In a small cell, VASP's HSE06 repeated 172 sums of the two relaxation energies to 0.3% of their mean in the wider gaps, and to 0.5% in the narrower. In one more it ended in another electronic state, and was 55% higher. A barrier that rests on an extended curve is rough. Searching 47 defects again, with three times the random moves, found a state that was over 0.1 eV lower at 5 of their 154 stable charges (3%), all in oxides.", "definitions": "Q is the mass-weighted distance along the straight line from the higher charge's minimum (x = 0) to the lower's (x = 1). A charge's relaxation energy is its energy at the other's structure above its own minimum. Its phonon energy is from the cell's curvature along Q about that minimum, and its Huang–Rhys factor counts the phonons in its relaxation. A barrier on the curves is the least classical energy at which the two states meet, with the carrier at its band's edge. Tunnelling or a crossing off the line can make a real activation energy far lower, and a repulsive centre's field adds to it. Marcus's is (released − λ)²/4λ, for the mean relaxation energy λ, where the two are within twofold. A capture is inverted if it releases more than the final charge's relaxation energy. Light's energies are vertical ones, between the level and that band's edge. They're given where they lie in the gap and both charges keep the carrier on the defect, and don't show that it glows. A width is at half height, for a Gaussian. It takes one vibration along the line for all those in the cell, and so is narrower than they would give wherever soft and stiff ones both take part. A cross-section is for direct capture by many phonons alone, into one final structure, and is the coefficient over √(3kT/m), with the density-of-states mass. It leaves out capture through excited or hydrogen-like states, other vibrations, Auger capture and light, so a real one can be far larger. The carrier is taken to be in its band, though many oxides trap holes by themselves. A host's atom between the sites, with an empty site beside it, has sometimes just swung aside by about 1 Å, with its bonds whole. A small v is a vacancy.", "notes_with_values_in_HSE06_unless_they_name_another_method": ["This host has a very soft polar vibration, so its values depend more than most on the cell and the lattice.", "In this host HSE06 traps a hole with no defect, about 0.23 eV from its band's edge, and an electron about 0.21 eV from its own. So a defect binds one only by as much as its level is deeper than that.", "Some of these results are doubtful; see the notes after them."], "band_gap_eV": {"HSE06": 3.42, "DD-r²SCAN": 3.47, "HISS": 4.16, "r²SCAN": 2.22}, "level_above_valence_band_eV": {"HSE06": 0.79, "DD-r²SCAN": 0.81, "HISS": 1.18, "r²SCAN": 0.26}, "distance_between_the_minima_u½Å": {"HSE06": 1.75, "DD-r²SCAN": 1.51, "HISS": 1.6, "r²SCAN": 1.42}, "longest_move_of_an_atom_Å": {"HSE06": 0.13, "DD-r²SCAN": 0.13, "HISS": 0.13, "r²SCAN": 0.13}, "part_of_each_relaxation_energy_from_ions_beyond_the_cell_eV": 0.26, "states": [{"charge": 0, "net_spin_μB": 0, "structure_in_HSE06": "One Hg lies on a 6-fold site of Ti, with 6 O at 1.99 to 2.35 Å.", "relaxation_energy_eV": {"HSE06": 0.9, "DD-r²SCAN": 0.86, "HISS": 1.07, "r²SCAN": 0.64}, "phonon_energy_meV": {"HSE06": 46, "DD-r²SCAN": 51, "HISS": 55, "r²SCAN": 47}, "Huang_Rhys_factor": {"HSE06": 17.0, "DD-r²SCAN": 14.0, "HISS": 17.0, "r²SCAN": 11.0}}, {"charge": -1, "net_spin_μB": 1, "structure_in_HSE06": "One Hg lies on a 6-fold site of Ti, with 6 O at 2.10 to 2.32 Å.", "relaxation_energy_eV": {"HSE06": 1.06, "DD-r²SCAN": 1.01, "HISS": 1.21, "r²SCAN": 0.83}, "phonon_energy_meV": {"HSE06": 45, "DD-r²SCAN": 51, "HISS": 54, "r²SCAN": 47}, "Huang_Rhys_factor": {"HSE06": 20.0, "DD-r²SCAN": 18.0, "HISS": 20.0, "r²SCAN": 15.0}}], "electron_capture": {"reaction": "Hg_Ti(0) + e⁻ → Hg_Ti(-1)", "centre": "neutral", "energy_released_eV": {"HSE06": 2.63, "DD-r²SCAN": 2.66, "HISS": 2.97, "r²SCAN": 1.96}, "barrier_rests_on_an_extended_curve_in": "r²SCAN", "Marcus's_barrier_eV": {"HSE06": 0.69, "DD-r²SCAN": 0.8, "HISS": 0.73, "r²SCAN": 0.5}, "emitted_light_eV": {"HSE06": 1.57, "DD-r²SCAN": 1.65, "HISS": 1.76, "r²SCAN": 1.12}, "its_width_at_0_K_eV": {"HSE06": 0.6, "DD-r²SCAN": 0.61, "HISS": 0.68, "r²SCAN": 0.56}, "absorbed_light_that_frees_the_carrier_eV": {"HISS": 4.05}, "direct_multiphonon_cross_section_at_300_K_cm²": {"HSE06": 3.8e-20, "DD-r²SCAN": 1.3e-20, "HISS": 2e-20, "r²SCAN": 1.7e-18}, "its_range_among_the_hybrids_in_decades": 0.5, "in_HSE06": {"coupling_eV_per_u½Å": 0.019, "coupling_taken_at": "Hg_Ti(-1)", "Sommerfeld_factor_at_300_K": 1.0, "coefficient_at_300_K_cm³_per_s": 4.7e-13, "cross_section_cm²": {"150 K": 1.3e-20, "450 K": 1.6e-19}, "its_activation_energy_near_300_K_eV": 0.07}}, "hole_capture": {"reaction": "Hg_Ti(-1) + h⁺ → Hg_Ti(0)", "centre": "attractive", "energy_released_eV": {"HSE06": 0.79, "DD-r²SCAN": 0.81, "HISS": 1.18, "r²SCAN": 0.26}, "barrier_on_the_curves_eV": {"HSE06": 0.0, "DD-r²SCAN": 0.0, "HISS": 0.0, "r²SCAN": 0.08}, "Marcus's_barrier_eV": {"HSE06": 0.01, "DD-r²SCAN": 0.0, "HISS": 0.0, "r²SCAN": 0.08}, "emitted_light_eV": {"HISS": 0.11}, "absorbed_light_that_frees_the_carrier_eV": {"HSE06": 1.84, "DD-r²SCAN": 1.82, "HISS": 2.39, "r²SCAN": 1.09}, "doubts_on_the_cross_section": "The coupling along the line is very weak, as it is where symmetry forbids it, so other vibrations, or a band just past the edge, may carry the capture. An attractive centre often captures much faster through its hydrogen-like states.", "direct_multiphonon_cross_section_at_300_K_cm²": {"HSE06": 2.3e-18, "DD-r²SCAN": 2e-18, "HISS": 2e-18, "r²SCAN": 1.7e-19}, "its_range_among_the_hybrids_in_decades": 0.1, "in_HSE06": {"coupling_eV_per_u½Å": 0.0005, "coupling_taken_at": "Hg_Ti(0)", "Sommerfeld_factor_at_300_K": 1.3, "coefficient_at_300_K_cm³_per_s": 1.7e-11, "cross_section_cm²": {"150 K": 3.9e-18, "450 K": 1.6e-18}, "its_activation_energy_near_300_K_eV": -0.02}}, "agreement_between_methods": {"the_level_lies": {"in the gap's lower half": "HSE06, DD-r²SCAN, HISS and r²SCAN"}, "the_lower_barrier_on_the_curves_is": {"the hole's": "HSE06, DD-r²SCAN, HISS and r²SCAN"}, "the_electron's_capture_is": {"inverted": "HSE06, DD-r²SCAN, HISS and r²SCAN"}, "the_hole's_capture_is": {"not inverted": "HSE06, DD-r²SCAN and r²SCAN", "inverted": "HISS"}, "range_of_λ_among_the_hybrids_as_percent_of_its_mean": 21}, "atoms_in_HSE06": {"orbital_that_takes_the_carrier": "By Löwdin's projections at x = 0.5 and one k-point, which can make like atoms differ, it has 22% on Hg1 (mostly d), 16% on O1 (mostly p), 16% on O2 (mostly p), 11% on O3 (mostly p) and 11% on O4 (mostly p), and 2% on the half of the atoms that is furthest from the defect.", "bonds_and_near_distances_that_change_most_Å_from_0_to_-1": ["O2–Hg1 1.987 → 2.121", "O1–Hg1 1.987 → 2.120", "Ti1–O1 2.053 → 1.925", "O2–Ti2 2.052 → 1.927", "O7–Ti3 2.072 → 1.964", "O3–Hg1 2.007 → 2.099"], "columns": "atom | place at x = 0, in Å from the defect's middle | move to x = 1, in Å | moments at x = 0 and 1, in μB | Bader charges likewise", "nearest_atoms": ["Hg1 | 0.00 0.00 0.00 | 0.00 0.00 0.00 | 0.00 0.27 | 1.61 1.41", "O1 | -0.88 -0.88 -1.55 | -0.06 -0.06 -0.10 | 0.00 0.19 | -1.04 -1.09", "O2 | 0.88 0.88 1.55 | 0.06 0.06 0.10 | 0.00 0.19 | -1.04 -1.09", "O3 | 1.42 -1.42 0.00 | 0.06 -0.06 0.00 | 0.00 0.11 | -1.07 -1.12", "O4 | -1.42 1.42 0.00 | -0.06 0.07 0.00 | 0.00 0.11 | -1.07 -1.12", "O5 | -1.04 -1.04 1.84 | 0.02 0.01 -0.03 | 0.00 0.00 | -1.13 -1.14", "O6 | 1.04 1.05 -1.84 | -0.01 -0.01 0.03 | 0.00 0.00 | -1.13 -1.14", "Ti1 | -2.33 -2.33 -1.43 | 0.04 0.04 -0.01 | 0.00 0.01 | 2.45 2.45", "Ti2 | 2.32 2.33 1.43 | -0.03 -0.04 0.01 | 0.00 0.01 | 2.45 2.45", "O7 | 3.17 -3.17 0.00 | 0.04 -0.03 0.00 | 0.00 0.02 | -1.22 -1.23", "Ti3 | 4.64 -4.64 0.00 | -0.05 0.03 0.00 | 0.00 0.00 | 2.45 2.46"]}, "curves_in_HSE06": {"columns": "x | Q in u½Å | the cell's energy in eV above its own minimum, of Hg_Ti(0) | of Hg_Ti(-1). Brackets mark a point that the curve leaves out, as one charge's electrons are changing their state there or before it, and a dash one that wasn't obtained.", "points": ["-1.63 | -2.85 | 2.632 | –", "-1.24 | -2.17 | 1.426 | (4.009)", "-0.85 | -1.48 | 0.624 | 2.870", "-0.44 | -0.77 | 0.159 | 1.709", "0.00 | 0.00 | 0.000 | 0.800", "0.25 | 0.44 | 0.046 | 0.443", "0.50 | 0.88 | 0.177 | 0.194", "0.75 | 1.31 | 0.382 | 0.048", "1.00 | 1.75 | 0.647 | 0.000", "1.43 | 2.50 | (1.175) | 0.133", "1.91 | 3.35 | (1.638) | 0.567", "2.51 | 4.40 | – | 1.251", "3.52 | 6.17 | – | 3.581"]}, "host_crystal": {"primitive_cell_Å": ["0.0000 0.0000 2.9532", "4.5962 0.0000 0.0000", "0.0000 4.5962 0.0000"], "supercell_matrix": [[3, 0, 2], [-3, 2, 0], [-3, 0, 2]], "nearest_image_Å": 12.8, "means_over_directions_in_r²SCAN": {"optical_permittivity": 7.0, "static_permittivity": 562.0, "mean_longitudinal_optical_phonon_meV": 95}, "masses_of_one_band_and_valley_in_HSE06": {"electron": {"density_of_states": 0.89, "harmonic_mean": 0.84}, "hole": {"density_of_states": 2.6, "harmonic_mean": 2.6}}}, "notes_on_the_results": {"notes_with_values_in_HSE06_unless_they_name_another_method": ["This Hg_Ti(0) lies 0.17 eV above the lowest that was found at that charge, and so is metastable. The level between the two charges' lowest states is at 0.95 eV from the valence band's edge.", "Hg_Ti(0) is never the lowest charge (a negative U), by at least 0.04 eV: +2 and -2 are equal at 0.87 eV from the valence band's edge.", "Hg_Ti(-1) is never the lowest charge (a negative U), by at least 0.13 eV: +2 and -2 are equal at 0.87 eV from the valence band's edge."]}, "run_times": ["HSE06 relaxation and search for lower electronic states in our DFT code, 4 runs (144 atoms): 26 to 64 s each on one H100.", "HSE06 in our DFT code: both charges' relaxations, the points of both curves, and the searches for lower electronic states (144 atoms): 219 s on one H100.", "HSE06 relaxation of the perfect supercell, and band edges in the primitive cell, in our DFT code (144 atoms): 18 s on one H200.", "HSE06 electron–phonon couplings with the band edges in our DFT code (144 atoms): 124 s on one H100.", "DD-r²SCAN in our DFT code: both charges' relaxations, the points of both curves, and the searches for lower electronic states (144 atoms): 257 s on one H100.", "DD-r²SCAN relaxation of the perfect supercell, and band edges in the primitive cell, in our DFT code (144 atoms): 30 s on one H200.", "HISS in our DFT code: both charges' relaxations, the points of both curves, and the searches for lower electronic states (144 atoms): 327 s on one H100.", "HISS relaxation of the perfect supercell, and band edges in the primitive cell, in our DFT code (144 atoms): 29 s on one H100.", "r²SCAN in our DFT code: both charges' relaxations, the points of both curves, and the searches for lower electronic states (144 atoms): 1,258 s on 32 vCPUs (AMD EPYC 9755).", "r²SCAN relaxation of the perfect supercell, and band edges in the primitive cell, in our DFT code (144 atoms): 14 s on 32 vCPUs (AMD EPYC)."]}